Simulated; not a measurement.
{"material": "amorphous Ge₂₁Se₄₂S₃₇", "family": "infrared chalcogenide glasses", "design": {"base": "Se", "second": "Ge", "second_percent": 21, "third": "S", "third_percent": 37, "fourth": null, "fourth_percent": 0}, "nominal_atomic_percent": {"Ge": 21.0, "S": 37.0, "Se": 42.0}, "method": "One cell of this glass, which learned potentials quenched from the melt and DFT then relaxed. One cell's values scatter about the glass's. The melts were cooled under a load, which was chosen to bring six trial glasses near their measured densities. So fast a quench leaves more disorder than a real glass has, and the composition may really crystallise or unmix. VASP then calculated the cells in r²SCAN+rVV10 at one k-point, without spin. A cell counts as relaxed if no force is over 0.15 eV/Å. A learned potential proposes how the ions follow a strain or a field, and directions in which it slides are pinned. That can leave one cell's modulus a fifth too high. The moduli are Voigt's averages, an upper bound. Neighbours are counted within 0.4 Å of the sum of their covalent radii but not across four-membered rings, and their means are over the atoms. The mean bond length averages each kind of bond's median. The formation energy is from the elements' crystals and molecules, whose runs had their own cutoff and k-meshes, with no correction. The electrons' responses are plain r²SCAN's. The spectrum is of independent electrons on a finer mesh, with the empty bands raised by HSE06's shift. Tauc's line is fitted where α is 100,000 to 400,000 per cm. The index is at 1550 nm, from that spectrum alone. The index leaves out the defects' absorption, below the Tauc gap or under 0.25 eV in r²SCAN. A nearly gapless cell's index can be a fifth from the others'.", "check_against_measurements": {"summary": "Against measurements on chalcogenide films and glasses, this method's mean error, and its root-mean-square error in a change, were: density 3% low and 4% (32 cases, and 1 with no value); Young's modulus 14% low and 20% (32 cases); index 7% high and 11% (18 cases); dielectric constant κ 4% high and 24% (8 cases, and 2 with no value); Tauc gap 22% low and 29% (27 cases). Over amorphous materials of all sorts, they were 1% high and 2% for 50 bond lengths, and 1% high and 13% for 53 coordination numbers. Between like materials the Tauc gap did no better than predicting no change. There were too few cases to judge dielectric constant κ. No formation energy or thermal conductivity was compared.", "properties": {"density": {"bar": "met", "least_change_taken_as_resolved": "10%"}, "Young's modulus": {"bar": "missed, with an error in a change of 20%, against a bar of 13% and 44% for predicting no change", "least_change_taken_as_resolved": "22%"}, "refractive index": {"bar": "missed, with an error in a change of 11%, against a bar of 3.5% and 22% for predicting no change", "least_change_taken_as_resolved": "13%"}, "mean bond length": {"bar": "missed, with an error in a change of 2.7% among films, against a bar of 2% and 22% for predicting no change", "least_change_taken_as_resolved": "4%"}, "mean coordination number": {"bar": "missed, with an error in a change of 13% (15% among films), against a bar of 10% and 69% for predicting no change", "least_change_taken_as_resolved": "17%"}}, "failed": {"Tauc gap, between like materials": "an error in a change of 29%, against a bar of 9% and 24% for predicting no change"}}, "atoms_in_the_cell": {"Ge": 21, "S": 37, "Se": 42}, "density_g_per_cm3": 3.301, "youngs_modulus_gpa": 11.895, "mean_coordination": 2.42, "mean_bond_length_angstrom": 2.285, "formation_energy_ev_per_atom": -0.131, "bulk_modulus_gpa": 8.338, "shear_modulus_gpa": 4.712, "failures": [], "structure_from_the_learned_potential": {"cubic_cell_side_angstrom": 14.399, "positions_angstrom": {"Ge": [[7.46, 4.066, 8.694], [11.246, 3.554, 1.931], [10.327, 14.195, 9.769], [2.184, 2.99, 10.92], [8.716, 5.769, 2.528], [2.518, 11.647, 0.15], [3.775, 10.813, 3.325], [13.985, 9.005, 5.074], [7.91, 7.18, 7.369], [0.098, 3.406, 2.729], [6.998, 6.86, 14.231], [2.878, 8.744, 6.099], [3.278, 3.412, 3.856], [0.525, 10.698, 12.533], [14.161, 4.461, 11.522], [9.986, 4.382, 7.493], [7.798, 1.005, 10.366], [5.0, 1.119, 5.291], [1.421, 6.174, 4.368], [12.086, 1.241, 6.816], [11.342, 13.147, 4.653]], "S": [[8.401, 14.073, 8.649], [0.492, 10.17, 10.348], [3.659, 1.125, 13.279], [6.231, 5.803, 7.968], [12.927, 10.143, 13.547], [6.331, 2.668, 9.995], [3.151, 5.508, 3.117], [5.33, 2.148, 13.884], [0.075, 4.433, 4.727], [3.92, 8.736, 4.114], [13.998, 0.969, 5.699], [12.051, 4.383, 12.152], [12.736, 2.073, 2.658], [0.237, 3.063, 9.805], [9.343, 4.863, 9.587], [10.491, 12.404, 11.07], [14.318, 4.951, 1.128], [9.895, 7.661, 2.96], [8.321, 8.416, 9.211], [5.337, 2.637, 3.675], [9.448, 9.836, 8.276], [12.597, 10.354, 3.938], [2.325, 9.697, 13.433], [8.342, 2.986, 6.946], [12.844, 11.485, 0.619], [2.628, 3.079, 6.028], [9.687, 6.276, 6.352], [12.189, 8.145, 9.546], [9.858, 1.66, 10.903], [10.386, 0.548, 5.56], [8.598, 5.412, 0.338], [12.652, 7.592, 6.163], [10.412, 2.577, 0.074], [0.487, 7.903, 3.326], [2.138, 6.657, 6.426], [4.571, 9.114, 7.512], [4.359, 2.465, 6.982]], "Se": [[4.67, 12.59, 0.306], [7.977, 10.73, 6.885], [4.766, 4.212, 0.034], [3.47, 4.838, 10.055], [8.908, 9.927, 0.265], [11.844, 13.396, 14.148], [5.938, 7.644, 1.834], [12.414, 13.13, 11.94], [0.392, 6.732, 11.105], [5.612, 5.64, 12.735], [1.13, 12.924, 13.134], [12.814, 10.27, 9.651], [6.995, 14.37, 5.693], [12.181, 3.586, 7.24], [8.529, 14.333, 2.377], [10.431, 12.969, 2.423], [4.243, 12.055, 5.303], [1.971, 2.03, 2.434], [9.509, 3.766, 3.503], [3.689, 9.337, 9.494], [6.668, 12.02, 11.039], [5.396, 12.443, 9.124], [3.261, 11.673, 9.586], [1.697, 11.465, 2.375], [1.27, 3.47, 13.048], [6.93, 13.186, 3.65], [12.392, 14.187, 8.651], [12.285, 2.489, 13.379], [2.695, 6.44, 11.572], [13.583, 7.199, 8.131], [12.362, 5.68, 1.831], [7.743, 8.736, 12.985], [1.127, 10.317, 6.303], [10.961, 10.875, 5.401], [7.474, 8.771, 5.621], [5.434, 10.76, 1.579], [10.554, 8.458, 1.014], [6.799, 14.095, 12.096], [13.733, 13.31, 4.9], [3.468, 0.987, 11.073], [3.167, 14.061, 4.745], [6.53, 5.978, 3.389]]}}, "structure_relaxed_by_dft": {"cubic_cell_side_angstrom": 14.475, "positions_angstrom": {"Ge": [[7.399, 4.094, 8.603], [11.371, 3.413, 2.042], [10.125, 0.514, 10.307], [2.076, 3.523, 10.895], [8.71, 5.596, 2.309], [2.362, 11.649, 0.14], [3.872, 10.691, 3.165], [14.159, 8.594, 4.97], [8.094, 7.285, 7.512], [0.133, 3.146, 2.79], [7.197, 6.917, 14.052], [3.022, 8.58, 5.935], [3.399, 3.055, 3.66], [0.244, 10.947, 12.561], [14.184, 5.023, 11.732], [9.83, 4.28, 7.144], [7.314, 1.193, 10.555], [5.264, 0.866, 5.152], [1.629, 5.871, 4.281], [12.083, 1.297, 7.319], [12.055, 12.747, 5.574]], "S": [[8.449, 0.314, 8.842], [0.175, 10.767, 10.3], [3.521, 1.501, 13.091], [6.347, 6.038, 8.211], [12.665, 10.36, 13.368], [6.044, 2.937, 9.93], [3.253, 5.166, 2.902], [5.307, 2.39, 13.524], [0.308, 4.141, 4.795], [4.086, 8.594, 3.961], [14.104, 0.941, 6.395], [12.063, 4.902, 12.388], [12.779, 1.879, 2.854], [0.113, 3.845, 9.834], [9.488, 4.402, 9.356], [10.637, 12.931, 11.016], [14.325, 4.735, 1.247], [9.932, 7.383, 2.992], [8.632, 8.297, 9.473], [5.424, 2.202, 3.331], [9.393, 10.064, 8.792], [12.496, 9.816, 4.08], [1.94, 9.761, 13.469], [7.934, 3.215, 6.611], [12.63, 11.447, 0.567], [2.861, 2.734, 5.862], [9.723, 6.353, 6.296], [12.38, 8.127, 9.488], [9.058, 1.765, 11.831], [10.701, 14.102, 6.73], [8.76, 5.42, 0.09], [13.165, 7.023, 6.226], [10.575, 2.657, 0.074], [0.628, 7.559, 3.213], [2.47, 6.429, 6.273], [4.505, 9.099, 7.553], [4.686, 2.346, 6.742]], "Se": [[4.568, 12.486, 0.135], [7.721, 10.81, 7.558], [4.824, 4.53, 13.893], [3.399, 5.356, 10.043], [9.073, 9.827, 0.55], [11.7, 13.509, 14.428], [5.919, 7.475, 1.525], [12.363, 13.639, 12.247], [0.459, 7.283, 11.307], [5.93, 5.887, 12.31], [0.956, 13.079, 13.362], [12.6, 10.344, 9.624], [7.279, 14.244, 5.684], [11.804, 3.408, 6.251], [9.752, 14.445, 3.055], [11.417, 12.821, 3.245], [4.572, 11.832, 5.122], [1.931, 1.707, 2.355], [9.385, 3.547, 3.312], [3.301, 9.642, 9.278], [6.282, 12.23, 10.158], [4.884, 12.832, 8.392], [2.787, 11.952, 8.952], [1.729, 11.374, 2.429], [1.281, 3.89, 13.093], [7.765, 13.308, 3.578], [12.105, 1.631, 9.664], [12.179, 2.745, 13.086], [2.748, 6.871, 11.701], [13.987, 7.244, 8.265], [12.456, 5.527, 2.136], [8.079, 8.907, 13.094], [1.162, 10.033, 6.129], [11.633, 10.433, 6.038], [7.719, 9.068, 5.96], [5.399, 10.615, 1.303], [10.728, 8.312, 1.157], [6.03, 13.98, 11.675], [14.256, 13.219, 6.364], [3.117, 1.371, 10.906], [3.385, 13.849, 5.06], [6.468, 5.715, 2.997]]}}, "run_times": ["melt and quench on a learned NEP in LAMMPS, and an anneal on PET-MAD-S 1.6, 6 runs (100 atoms): 979 to 1,046 s each on 4 vCPUs (AMD EPYC).", "r²SCAN+rVV10 relaxation in VASP, 6 runs (100 atoms): 291 to 3,362 s each on 16 vCPUs (AMD EPYC, Intel Xeon).", "r²SCAN response to a field in VASP, 4 runs (100 atoms): 950 to 3,605 s each on 16 vCPUs (AMD EPYC, Intel Xeon).", "r²SCAN+rVV10 force constants in VASP, 4 runs (100 atoms): 638 to 1,057 s each on 16 vCPUs (AMD EPYC).", "r²SCAN+rVV10 elastic constants in VASP, 6 runs (100 atoms): 756 to 1,438 s each on 16 vCPUs (AMD EPYC, Intel Xeon).", "HSE06 levels in VASP, 4 runs (100 atoms): 134 to 178 s each on 16 vCPUs (Intel Xeon).", "r²SCAN optical spectrum in VASP, 4 runs (100 atoms): 353 to 997 s each on 16 vCPUs (AMD EPYC, Intel Xeon)."]}